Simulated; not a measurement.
{"title": "The resistivity that dilute Ar adds to Au", "method": "Plane-wave PAW DFT in our DFT code, at 570 eV with a Fermi–Dirac smearing of 0.1 eV. In a small cell of 64 sites, r²SCAN relaxed each defect from one or more shaken starts with no symmetry, and the lowest end was searched for lower electronic and magnetic states in each functional but LAK, which is run without spin, and only where r²SCAN finds no moment. A moment that gains under 0.01 eV is dropped. That form, and up to two within 0.2 eV of it, were then relaxed with their symmetry held in a large cell of 216 sites at the crystal's own lattice, which chose between them. The resistivity is that of a lone defect in the infinite metal, to all orders in the large cell's self-consistent potential (on 3×3×3 k-points), and is averaged over its equivalent sites and orientations. One at.% is one defect for each 100 of the crystal's atoms. PBEsol, RPBE and LAK take the same structure, scaled to their own volume of the crystal. It's the cold, dilute limit, with no phonons, clusters or Kondo effect, and with no spin–orbit coupling unless that is named.", "our tests": "In our r²SCAN tests on about ten symmetric defects in six good metals, a denser mesh or a smearing of 0.04 eV changed the resistivity by at most 2%, and a cell of half the size by at most 4% (or 5% for one very weak scatterer). On 28 impurities' places, about twice as many fresh starts of the same kinds found nothing lower by more than about 0.01 eV, but other kinds of start often did. The functionals' spread is no bound on the error. Where H, B, C, N, O, F, P, S, Cl or Ar stands for a host atom, it was also searched from farther off that site. That found a lower form or pair at about one site in five, as their records say. Other guests had that search only in a few roomy hosts. About 600 of the searched sites also had a wider search in VASP, which led to a still lower form or pair at about 4% of them, so some of the rest probably have one too.", "lab check": "This method passed its lab check on elemental metals. The main method differed from the measured residual resistivities of 67 solutes and vacancies, in 12 elemental metals, by 30% on average, where our limit for passing is 35%. The 6 vacancies were off by a factor of 1.6 on average (5 too high), and the 12 solutes in cobalt by a factor of 1.6 on average (11 too low). The worst was a magnetic solute, too low by a factor of 4.9 in r²SCAN, but within a quarter in three other functionals. The main method differed from 6 less certain values, among them Ru's only two, by a factor of 2.3 on average. We found no measurement for Rh, Ir or a compound.", "host": {"formula": "Au", "structure": "fcc", "space group": "Fm-3m (225)", "a, b and c in r²SCAN, Å": [4.124, 4.124, 4.124]}, "defects": [{"defect": "Ar on the Au site", "the added resistivity in the dilute limit, in µΩ·cm per at.%, as a mean over directions": {"r²SCAN": 5.08, "PBEsol": 5.31, "RPBE": 4.96, "LAK": 4.67}, "the methods' range, as % of their mean": 13, "that resistivity from the small cell, in r²SCAN": {"relaxed": 4.97, "with the host's atoms left on their sites": 5.15, "relaxed, with spin–orbit coupling": 5.24}, "the relaxed defect, in r²SCAN": {"nearest atoms' distances from it, Å (and those of their sites in the perfect crystal)": ["12 Au at 3.02 (2.92)"], "largest move of a host atom, Å": 0.1, "swelling of the crystal at a fixed number of sites, Å³, from the stress": 10.7, "Bader charge, e": -0.05}, "search": {"starts": 2, "of which ended in this form": 2}}], "series": ["The resistivity of Ar in place of an atom in conductors for wiring", "The resistivity of foreign atoms on the Au site of Au"], "structures, in r²SCAN": {"crystal": {"primitive vectors, Å": [[0.0, 2.0622, 2.0622], [2.0622, 0.0, 2.0622], [2.0622, 2.0622, 0.0]], "atoms, Å": ["Au 0 0 0"], "supercell, in primitive vectors": [[6, 0, 0], [0, 6, 0], [0, 0, 6]]}, "Ar on the Au site": {"place in the crystal, Å": [0.0, 0.0, 0.0], "nearest atoms, from there": ["Ar 0 0 0", "Au 2.134 2.134 0", "Au -2.134 -2.134 0", "Au 2.134 0 2.134", "Au 0 -2.134 2.134", "Au -2.134 0 -2.134", "Au 0 2.134 -2.134", "Au 0 2.134 2.134", "Au -2.134 0 2.134", "Au -2.134 2.134 0", "Au 0 -2.134 -2.134", "Au 2.134 0 -2.134", "Au 2.134 -2.134 0", "Au 0 0 4.077", "Au 0 4.077 0", "Au -4.077 0 0", "Au 4.077 0 0", "Au 0 -4.077 0", "Au 0 0 -4.077"]}}, "run_times": ["r²SCAN relaxation of the perfect crystal in our DFT code (1 atoms): 6 s on 8 vCPUs (AMD EPYC).", "r²SCAN relaxations from several starts, without symmetry, in our DFT code (64 atoms): 508 s on 16 vCPUs (AMD EPYC).", "r²SCAN search for lower electronic states in our DFT code (64 atoms): 610 s on 16 vCPUs (Intel Xeon).", "PBEsol stresses of the perfect crystal, for its volume, in our DFT code (1 atoms): 8 s on 8 vCPUs (AMD EPYC).", "PBEsol search for lower electronic states in our DFT code (64 atoms): 341 s on 16 vCPUs (Intel Xeon Platinum 8259CL).", "RPBE stresses of the perfect crystal, for its volume, in our DFT code (1 atoms): 7 s on 8 vCPUs (AMD EPYC).", "RPBE search for lower electronic states in our DFT code (64 atoms): 449 s on 16 vCPUs (AMD EPYC 9755).", "r²SCAN relaxation in our DFT code (216 atoms): 333 s on 16 vCPUs (AMD EPYC 9755).", "r²SCAN residual resistivity in our DFT code, 3 runs (64 to 216 atoms): 74 to 390 s each on 16 vCPUs (AMD EPYC, AMD EPYC 9755, Intel Xeon 6975P-C).", "PBEsol residual resistivity in our DFT code (216 atoms): 556 s on 16 vCPUs (Intel Xeon).", "RPBE residual resistivity in our DFT code (216 atoms): 315 s on 16 vCPUs (AMD EPYC 9R45).", "LAK stresses of the perfect crystal, for its volume, in our DFT code (1 atoms): 8 s on 8 vCPUs (AMD EPYC).", "LAK residual resistivity in our DFT code (216 atoms): 805 s on 16 vCPUs (Intel Xeon 6975P-C).", "r²SCAN+SOC residual resistivity in our DFT code (64 atoms): 430 s on 16 vCPUs (Intel Xeon 6975P-C).", "r²SCAN single point on the perfect supercell in our DFT code, 2 runs (64 to 216 atoms): 9 to 93 s each on 16 vCPUs (AMD EPYC, Intel Xeon).", "PBEsol single point on the perfect supercell in our DFT code (216 atoms): 62 s on 16 vCPUs (Intel Xeon).", "RPBE single point on the perfect supercell in our DFT code (216 atoms): 108 s on 16 vCPUs (Intel Xeon Platinum 8259CL).", "r²SCAN stresses of the perfect crystal, for its volume, in our DFT code (1 atoms): 6 s on 8 vCPUs (AMD EPYC)."]}